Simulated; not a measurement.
{"formula": "ScCrRh2", "space_group": "P4/mmm", "property": "electric field gradients and quadrupole couplings", "method": {"name": "r²SCAN", "program": "dft", "known_error": "In our tests on 74 crystals, none a known magnet or with a U, 83 quadrupole couplings lay typically 10% from the measured ones, but small ones can be far off, and in four salts with nearly degenerate d orbitals Fe's Mössbauer splittings were mostly 1.6 to 3 times too large."}, "notes": ["The gradients are for atoms at rest. Vzz is the tensor's principal value of largest size. A coupling is the size of eQVzz/h, for the isotope's tabulated quadrupole moment Q (Stone, IAEA, INDC(NDS)-0833, 2021).", "The gradients are those of the magnetic state, whose order, uneven filling of the orbitals or slight distortion can give a site a gradient or an asymmetry that the structure's symmetry forbids. Where it makes a site's atoms differ, the largest is given. An NQR line leaves out the hyperfine field of that order, which would split it.", "The remaining notes are on the crystal's structure and ground state.", "r²SCAN puts the magnetic metals Cr, Fe and Co too low in energy beside many of their compounds, so one that has been made can seem unstable, most of all where that element is among its competing phases.", "r²SCAN can give a metal moments that are too large, or that the real one lacks, and can choose the wrong order."], "caution": "Some of these results are doubtful; see the notes after them.", "structure": {"cell": {"a": 4.358, "c": 3.197}, "sites": [["Sc", "1a", 0, 0, 0], ["Cr", "1c", 0.5, 0.5, 0], ["Rh", "2e", 0, 0.5, 0.5]], "relaxed_in": "r²SCAN", "starting_structure": "a calculated one from the Alexandria database"}, "values": {"sites": {"Sc": {"Vzz_1e21_V_per_m2": 0.04}, "Cr": {"Vzz_1e21_V_per_m2": -0.31, "asymmetry": 0.0, "isotope": "53Cr", "quadrupole_coupling_size_MHz": 1.14, "highest_NQR_line_MHz": 0.568}, "Rh": {"Vzz_1e21_V_per_m2": -6.07, "asymmetry": 0.45}}}, "ground_state": {"method": "r²SCAN", "program": "dft", "energy_above_hull_meV_per_atom": 25, "magnetic_order": "antiferromagnetic"}, "notes_on_the_results": {"notes": ["At Sc, a coarser mesh of k-points changes the gradient by 29%.", "At Cr and Rh, a coarser mesh of k-points may change the gradient by up to a quarter, or by 0.04 × 10²¹ V/m² where it is small.", "At Sc the asymmetry comes out as 0.00, with Vzz along c, and 45Sc's coupling and highest NQR line as 0.208 and 0.045 MHz. Only Vzz is given as a value, and it shows only that the gradient is near zero, since in a metal so small a one may be mostly the k-mesh's noise."]}, "run_times": {"this_property": ["r²SCAN single point with electric field gradients, 2 runs (8 atoms, spin-polarised): 15 s (1,536 k-points) and 33 s (15×15×15 k-mesh) on 16 vCPUs (Intel Xeon)."]}}